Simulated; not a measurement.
{"step": "CH3C(O)2CHC(CH3)O* → CH3C(O)2CHC(CH2)O* + H*", "face": "Rh(100)", "about": "Part of a network of reactions for the thermal atomic layer deposition of Rh on itself. The slab was cut from the crystal at rev-vdW-DF2's lattice (a = 3.811 Å), and is 7.6 Å thick, with its lowest 60% of atoms held. In rev-vdW-DF2 its surface energy is 14% above that of the lowest face that was tried, (111). In rev-vdW-DF2's tests of this slab with Cl, CO and an adatom, a finer k-mesh than the energies' moved an energy of adsorption by up to 0.01 eV (0.6%), a wider cell (where the site was the same) by 0.007 eV (0.4%), and more held layers by 0.02 eV (1.1%), where the percentages are of those energies' mean size.", "method": "Plane-wave PAW DFT in our DFT code. rev-vdW-DF2 made the structures and vibrations, from starts that learned potentials proposed, and r²SCAN+rVV10, optB88-vdW and RPBE are single points on those structures. optB88-vdW is close kin to rev-vdW-DF2, so their agreement shows little, and RPBE has no dispersion, so it binds large fragments too weakly. A star marks what is adsorbed. Each fragment is alone in its cell on a clean face, where a film that grows is crowded and rough. Energies are electronic, with no zero-point energy unless they say so. The slab is Rh80, with its lowest 48 atoms held, in a cell of 1.16 nm² by 25 Å, with a dipole correction. Its k-mesh is 2×2 shifted for structures and 3×3 for energies, which are extrapolated from a Gaussian smearing of 0.2 eV. Each energy had a search for lower electronic states. rev-vdW-DF2's also tested for a magnet, and the other methods have spin only where it found one. Wavenumbers are with the slab held still, so by the reduced mass the stretch of a bond to one of its atoms is too low, by up to about half where that atom is much the lighter. Reactants and products are each at their lowest found, and apart, from runs that aren't among those timed here. Atoms count as bonded within 1.22 times the sum of their covalent radii plus 0.1 Å, and hollows of different stacking aren't told apart.", "search": "The learned potential PET-MAD began 18 scans and 40 guesses with the bonds half made, and refined the lowest, which it also tried at 24 other places. Another learned potential climbed from 32 copies of the lowest tops. DFT tried 2 of the lowest paths, and a lower one may exist. Moves between sites and conformers are taken to be faster than the step. One calculator jumped between all these structures, which is the likely cause of any warning on its trajectory's energy.", "known_errors": ["Against 15 barriers of small molecules on Ru, Rh, Ir and NiAl, derived from measurements (three are those of functionals that match molecular beams, one of them RPBE), the mean absolute error was 0.41 eV (46% of the mean size) in rev-vdW-DF2, 0.50 (55%) in r²SCAN+rVV10, 0.35 (39%) in optB88-vdW and 0.16 (18%) in RPBE. On average rev-vdW-DF2 put the 7 from the gas 0.56 eV (77%) too low, the 5 splittings on the surface 0.29 eV (31%) too low and the 3 recombinations 0.28 eV (22%) too high. In rev-vdW-DF2, 29 differences between them of over 0.2 eV (0.87 on average) were 58% off, and 86% had the right sign. So rev-vdW-DF2 missed our pass mark (0.2 eV and 25%, with differences under 50% off and 85% right in sign). RPBE met it. Trends between faces are barely tested. No measured case had a halogen, a precursor or a large ligand, or was on Mo or a silicide.", "A random 162 steps were searched again on PET-MAD alone, about three times as hard and from another seed. In rev-vdW-DF2 its top was over 0.1 eV lower (about 14% of a typical barrier) in 24, and that much higher in 11. Only 10 of the lower ones were converged saddles that lead to the products, and those were at most 0.5 eV lower.", "As a test of the program alone, VASP made r²SCAN+rVV10 single points on the same structures for 1099 steps of smaller fragments without spin. Its barriers differed from our DFT code's by a mean 0.004 eV (0.6% of their mean size), and by at most 0.03."], "outcome": "The top is a saddle that was converged on DFT's forces, with a negative curvature along its mode. DFT relaxations from its two sides gave the structures before and after it. Those could stop at 0.05 eV/Å, so either may be a shelf and no true minimum.", "top_above_the_reactants_eV": {"rev-vdW-DF2": 0.17, "r²SCAN+rVV10": 0.14, "optB88-vdW": 0.27, "RPBE": 0.31, "range": "0.17 eV, 76% of their mean size (0.13 eV without RPBE)"}, "reaction_energy_eV": {"rev-vdW-DF2": -0.55, "r²SCAN+rVV10": -0.64, "optB88-vdW": -0.48, "RPBE": -0.38, "range": "0.26 eV, 51% of their mean size (0.16 eV without RPBE)", "signs": "agree"}, "rates": {"about": "By transition-state theory, at kT/h over the highest in free energy of the top and the two sides, with no tunnelling, diffusion or count of equivalent paths. Where two fragments meet, a constant is per site, and is to be multiplied by both coverages. The adsorbate's atoms vibrate harmonically on a rigid slab, with imaginary modes and those under 50 cm⁻¹ raised to that, which understates the entropy of what is loosely bound.", "°C": [200, 300, 400], "forward": {"rev-vdW-DF2_zero_point_change_to_the_top_eV": -0.12, "rev-vdW-DF2_prefactor_over_the_top_at_300_°C_per_s": "1.4e+12", "log10_rate_constant_per_s": {"rev-vdW-DF2": [11.6, 11.7, 11.8], "r²SCAN+rVV10": [11.9, 12.0, 12.0], "optB88-vdW": [10.6, 10.9, 11.1], "RPBE": [10.1, 10.5, 10.8], "range": [1.8, 1.5, 1.2], "range_without_RPBE": [1.3, 1.1, 0.9]}}, "backward": {"rev-vdW-DF2_zero_point_change_to_the_top_eV": 0.0, "rev-vdW-DF2_prefactor_over_the_top_at_300_°C_per_s": "8.2e+12", "log10_rate_constant_per_s": {"rev-vdW-DF2": [5.2, 6.6, 7.6], "r²SCAN+rVV10": [4.6, 6.1, 7.1], "optB88-vdW": [4.9, 6.4, 7.4], "RPBE": [5.6, 6.9, 7.8], "range": [1.0, 0.8, 0.7], "range_without_RPBE": [0.6, 0.5, 0.5]}}}, "in_rev-vdW-DF2": {"apart": {"CH3C(O)2CHC(CH3)O*": "C to 1 Rh (×2); O to 2 Rh (×2); O to 1 Rh", "CH3C(O)2CHC(CH2)O*": "C to 1 Rh (×3); O to 2 Rh (×2); O to 1 Rh", "H*": "H to 2 Rh"}, "along_the_path": {"before": {"eV_against_the_top_on_the_structures_mesh": -0.16, "parting_C1–H4_Å": 1.12, "bonded": "C to 1 Rh (×2); O to 2 Rh (×2); O to 1 Rh"}, "top": {"eV_against_the_top_on_the_structures_mesh": 0.0, "parting_C1–H4_Å": 1.42, "bonded": "C to 1 Rh (×3); H to 1 Rh; O to 2 Rh (×2); O to 1 Rh"}, "after": {"eV_against_the_top_on_the_structures_mesh": -0.63, "parting_C1–H4_Å": 2.87, "bonded": "C to 1 Rh (×3); H to 2 Rh; O to 2 Rh (×2); O to 1 Rh"}}, "at_the_top": {"bonds_to_the_slab_Å": {"C1–Rh(s)": [2.24], "H4–Rh(s)": [1.68], "C5–Rh(s)": [2.46], "O6–Rh(s)": [2.14, 2.16], "C7–Rh(s)": [2.08], "O14–Rh(s)": [1.99], "O15–Rh(s)": [2.06, 2.07]}, "own_bonds_Å": {"C1–C5": 1.47, "C5–O6": 1.34, "C5–C7": 1.46, "C7–C9": 1.55, "C9–C10": 1.53, "C9–O14": 1.38, "C9–O15": 1.46}, "bader_charge_e": -1.24, "bader_charges_e": {"C1": -0.09, "C5": 0.56, "O6": -1.01, "C7": -0.1, "C9": 0.96, "C10": 0.03, "O14": -0.95, "O15": -0.9}, "work_function_eV": {"clean": 5.37, "with_it": 4.73}, "d_band_centre_of_the_bonded_atoms_when_clean_eV": -1.69, "largest_move_of_a_slab_atom_Å": 0.16, "wavenumbers_cm-1": "782i 114 140 159 198 216 230 254 302 330 342 370 397 427 492 518 544 575 635 664 683 807 874 885 891 906 1028 1061 1079 1102 1107 1149 1255 1317 1337 1396 1421 1428 1739 2955 2978 2996 3034 3037 3071", "structure_Å": "C1 0.00 0.00 2.37; H2 -0.95 -0.18 2.89; H3 0.67 0.66 2.94; H4 -0.29 1.11 1.53; C5 0.70 -1.22 1.93; O6 2.01 -1.09 1.66; C7 0.11 -2.54 2.01; H8 -0.86 -2.56 2.54; C9 0.89 -3.85 2.33; C10 1.27 -3.93 3.81; H11 1.93 -3.09 4.08; H12 1.80 -4.87 3.99; H13 0.36 -3.90 4.43; O14 0.09 -4.93 2.01; O15 2.15 -3.93 1.60; Rh(s) -0.33 0.14 0.16; Rh(s) 2.48 -2.54 0.12; Rh(s) 2.46 0.24 0.06; Rh(s) -0.33 -2.55 -0.02; Rh(s) -0.32 -5.24 0.09; Rh(s) 2.44 -5.30 0.07"}}, "run_times": ["a search for a fragment's poses with the learned potential PET-MAD (95 atoms): 968 s on 16 vCPUs (Intel Xeon).", "a search for a step's saddles with the learned potential PET-MAD (95 atoms): 438 s on 16 vCPUs (AMD EPYC).", "rev-vdW-DF2 search for a saddle and its ends in our DFT code, with the learned potential PET-MAD choosing the steps (95 atoms): 885 s on 16 vCPUs (AMD EPYC).", "rev-vdW-DF2 relaxation of a slab in our DFT code (80 atoms): 67 s on 16 vCPUs (Intel Xeon).", "rev-vdW-DF2 single point on a slab in our DFT code, with a search for lower electronic states, 3 runs (80 to 95 atoms): 36 to 1,028 s each on 16 vCPUs (AMD EPYC, Intel Xeon).", "r²SCAN+rVV10 single point on a slab in our DFT code, with a search for lower electronic states, 2 runs (80 to 95 atoms): 157 to 1,064 s each on 16 vCPUs (AMD EPYC, Intel Xeon).", "optB88-vdW single point on a slab in our DFT code, with a search for lower electronic states, 2 runs (80 to 95 atoms): 83 to 129 s each on 16 vCPUs (AMD EPYC, Intel Xeon).", "RPBE single point on a slab in our DFT code, with a search for lower electronic states, 2 runs (80 to 95 atoms): 59 to 153 s each on 16 vCPUs (AMD EPYC, Intel Xeon).", "searches for saddles and their ends with a learned potential, and not DFT (95 atoms): 19 s on one shared H100.", "rev-vdW-DF2 force constants of an adsorbate by finite differences in our DFT code, 3 runs (95 atoms): 771 to 2,197 s each on 16 vCPUs (AMD EPYC, Intel Xeon)."]}